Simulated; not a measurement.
{"step": "CH2OH* → CH2* + OH*", "face": "hexagonal MoSi₂(10-11)", "about": "Part of a network of reactions for the thermal atomic layer deposition of MoSi2 on itself. The slab was cut from the crystal at rev-vdW-DF2's lattice (a = 4.612, c = 6.600 Å), and is 6.8 Å thick, with its lowest 45% of atoms held and Si outermost. In rev-vdW-DF2 it had the lowest surface energy, by only 0.7%, of 24 endings of 6 low-index faces that aren't polar, each in its smallest cell, at chemical potentials midway between those of the film's equilibria with its two neighbouring solids. In rev-vdW-DF2's tests of this slab with Cl, CO and an adatom, a finer k-mesh than the energies' moved an energy of adsorption by up to 0.02 eV (1.5%), a wider cell (where the site was the same) by 0.02 eV (1.3%), and more held layers by 0.03 eV (2.0%), where the percentages are of those energies' mean size. The solid MoSi2 of a cycle's reactions is the usual form, against which this one's static energy is +0.028 eV an atom in rev-vdW-DF2. The film is taken to be this form of the crystal, though it may grow in another, or be amorphous.", "method": "Plane-wave PAW DFT in our DFT code. rev-vdW-DF2 made the structures and vibrations, from starts that learned potentials proposed, and r²SCAN+rVV10, optB88-vdW and RPBE are single points on those structures. optB88-vdW is close kin to rev-vdW-DF2, so their agreement shows little, and RPBE has no dispersion, so it binds large fragments too weakly. A star marks what is adsorbed. Each fragment is alone in its cell on a clean face, where a film that grows is crowded and rough. Energies are electronic, with no zero-point energy unless they say so. The slab is Mo18Si42, with its lowest 27 atoms held, in a cell of 1.07 nm² by 22.5 Å, with a dipole correction. Its k-mesh is 2×2 shifted for structures and 3×3 for energies, which are extrapolated from a Gaussian smearing of 0.2 eV. Each energy had a search for lower electronic states. rev-vdW-DF2's also tested for a magnet, and the other methods have spin only where it found one. Wavenumbers are with the slab held still, so by the reduced mass the stretch of a bond to one of its atoms is too low, by up to about half where that atom is much the lighter. Reactants and products are each at their lowest found, and apart, from runs that aren't among those timed here. Atoms count as bonded within 1.22 times the sum of their covalent radii plus 0.1 Å, and hollows of different stacking aren't told apart.", "search": "The learned potential PET-MAD began 18 scans and 40 guesses with the bonds half made, and refined the lowest, which it also tried at 24 other places. Another learned potential climbed from 32 copies of the lowest tops. DFT tried 4 of the lowest paths, and a lower one may exist. Moves between sites and conformers are taken to be faster than the step. One calculator jumped between all these structures, which is the likely cause of any warning on its trajectory's energy.", "known_errors": ["Against 15 barriers of small molecules on Ru, Rh, Ir and NiAl, derived from measurements (three are those of functionals that match molecular beams, one of them RPBE), the mean absolute error was 0.41 eV (46% of the mean size) in rev-vdW-DF2, 0.50 (55%) in r²SCAN+rVV10, 0.35 (39%) in optB88-vdW and 0.16 (18%) in RPBE. On average rev-vdW-DF2 put the 7 from the gas 0.56 eV (77%) too low, the 5 splittings on the surface 0.29 eV (31%) too low and the 3 recombinations 0.28 eV (22%) too high. In rev-vdW-DF2, 29 differences between them of over 0.2 eV (0.87 on average) were 58% off, and 86% had the right sign. So rev-vdW-DF2 missed our pass mark (0.2 eV and 25%, with differences under 50% off and 85% right in sign). RPBE met it. Trends between faces are barely tested. No measured case had a halogen, a precursor or a large ligand, or was on Mo or a silicide.", "A random 162 steps were searched again on PET-MAD alone, about three times as hard and from another seed. In rev-vdW-DF2 its top was over 0.1 eV lower (about 14% of a typical barrier) in 24, and that much higher in 11. Only 10 of the lower ones were converged saddles that lead to the products, and those were at most 0.5 eV lower.", "As a test of the program alone, VASP made r²SCAN+rVV10 single points on the same structures for 1099 steps of smaller fragments without spin. Its barriers differed from our DFT code's by a mean 0.004 eV (0.6% of their mean size), and by at most 0.03."], "outcome": "The top is a saddle that was converged on DFT's forces, with a negative curvature along its mode. DFT relaxations from its two sides gave the structures before and after it. Those could stop at 0.05 eV/Å, so either may be a shelf and no true minimum.", "top_above_the_reactants_eV": {"rev-vdW-DF2": 0.74, "r²SCAN+rVV10": 0.84, "optB88-vdW": 0.73, "RPBE": 0.66, "range": "0.18 eV, 24% of their mean size (0.11 eV without RPBE)"}, "reaction_energy_eV": {"rev-vdW-DF2": -1.56, "r²SCAN+rVV10": -1.71, "optB88-vdW": -1.58, "RPBE": -1.59, "range": "0.15 eV, 9% of their mean size (0.15 eV without RPBE)", "signs": "agree"}, "rates": {"about": "By transition-state theory, at kT/h over the highest in free energy of the top and the two sides, with no tunnelling, diffusion or count of equivalent paths. Where two fragments meet, a constant is per site, and is to be multiplied by both coverages. The adsorbate's atoms vibrate harmonically on a rigid slab, with imaginary modes and those under 50 cm⁻¹ raised to that, which understates the entropy of what is loosely bound.", "°C": [200, 300, 400], "forward": {"rev-vdW-DF2_zero_point_change_to_the_top_eV": -0.09, "rev-vdW-DF2_prefactor_over_the_top_at_300_°C_per_s": "1.6e+13", "log10_rate_constant_per_s": {"rev-vdW-DF2": [6.2, 7.5, 8.5], "r²SCAN+rVV10": [5.2, 6.7, 7.7], "optB88-vdW": [6.3, 7.6, 8.5], "RPBE": [7.1, 8.2, 9.0], "range": [1.9, 1.5, 1.3], "range_without_RPBE": [1.1, 0.9, 0.8]}}, "backward": {"rev-vdW-DF2_zero_point_change_to_the_top_eV": -0.03, "rev-vdW-DF2_prefactor_over_the_top_at_300_°C_per_s": "1.8e+13", "log10_rate_constant_per_s": {"rev-vdW-DF2": [-11.0, -6.7, -3.7], "r²SCAN+rVV10": [-13.7, -8.9, -5.6], "optB88-vdW": [-11.2, -6.9, -3.8], "RPBE": [-10.5, -6.3, -3.3], "range": [3.2, 2.6, 2.3], "range_without_RPBE": [2.7, 2.2, 1.9]}}}, "in_rev-vdW-DF2": {"apart": {"CH2OH*": "C to 1 Si; O to 1 Mo", "CH2*": "C to 2 Si", "OH*": "O to 1 Mo and 1 Si"}, "along_the_path": {"before": {"eV_against_the_top_on_the_structures_mesh": -0.35, "parting_C1–O4_Å": 1.49, "bonded": "C to 1 Si; O to 1 Si"}, "top": {"eV_against_the_top_on_the_structures_mesh": 0.0, "parting_C1–O4_Å": 1.93, "bonded": "C to 1 Si; O to 1 Si"}, "after": {"eV_against_the_top_on_the_structures_mesh": -2.0, "parting_C1–O4_Å": 3.82, "bonded": "C to 2 Si; O to 1 Si"}}, "at_the_top": {"bonds_to_the_slab_Å": {"C1–Si(s)": [1.84], "O4–Si(s)": [1.8]}, "own_bonds_Å": {"C1–H2": 1.1, "C1–H3": 1.09, "O4–H5": 0.98}, "bader_charge_e": -1.08, "bader_charges_e": {"C1": -0.6, "H2": 0.07, "H3": 0.09, "O4": -1.2, "H5": 0.56}, "work_function_eV": {"clean": 5.07, "with_it": 4.39}, "largest_move_of_a_slab_atom_Å": 0.19, "wavenumbers_cm-1": "410i 111 171 191 428 536 599 641 812 890 989 1321 3004 3106 3545", "structure_Å": "C1 0.00 0.00 1.54; H2 -0.70 -0.30 2.33; H3 0.98 0.32 1.90; O4 -0.83 1.71 1.23; H5 -1.63 1.77 1.80; Si(s) -0.21 -0.86 -0.08; Si(s) -1.32 1.65 -0.51"}}, "doubts": ["Some of these results are doubtful; see the notes after them."], "notes_on_the_results": {"doubts": ["CH2OH* moves an atom of the slab by 0.88 Å, so it doesn't simply lie on the face as that was cut."]}, "run_times": ["a search for a fragment's poses with the learned potential PET-MAD (65 atoms): 226 s on 16 vCPUs (AMD EPYC).", "a search for a step's saddles with the learned potential PET-MAD (65 atoms): 1,003 s on 16 vCPUs (AMD EPYC).", "rev-vdW-DF2 search for a saddle and its ends in our DFT code, with the learned potential PET-MAD choosing the steps, 2 runs (65 atoms): 187 to 356 s each on 16 vCPUs (AMD EPYC).", "rev-vdW-DF2 relaxation of a slab in our DFT code (60 atoms): 35 s on 16 vCPUs (Intel Xeon).", "rev-vdW-DF2 single point on a slab in our DFT code, with a search for lower electronic states, 3 runs (60 to 65 atoms): 17 to 202 s each on 16 vCPUs (AMD EPYC).", "r²SCAN+rVV10 single point on a slab in our DFT code, with a search for lower electronic states, 2 runs (60 to 65 atoms): 61 to 81 s each on 16 vCPUs (AMD EPYC).", "optB88-vdW single point on a slab in our DFT code, with a search for lower electronic states, 2 runs (60 to 65 atoms): 27 to 101 s each on 16 vCPUs (AMD EPYC, Intel Xeon).", "RPBE single point on a slab in our DFT code, with a search for lower electronic states, 2 runs (60 to 65 atoms): 24 to 34 s each on 16 vCPUs (AMD EPYC, Intel Xeon).", "searches for saddles and their ends with a learned potential, and not DFT (65 atoms): 22 s on one shared H100.", "rev-vdW-DF2 force constants of an adsorbate by finite differences in our DFT code (65 atoms): 661 s on 16 vCPUs (Intel Xeon)."]}